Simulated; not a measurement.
{"formula": "Ti4GeSiN2", "space_group": "P-6m2", "property": "relaxed structure and formation energy", "method": {"name": "r²SCAN", "program": "dft", "known_error": "On compounds other than oxides and halides in our tests, it missed measured formation enthalpies by 0.06 eV per atom and volumes by 1.6% on average. Its competing phases and elements may have used any of our builds. Put on one zero, their energies agreed within 0.13 meV per atom in nine of ten, but about one magnetic run in fifty ended in another state."}, "notes": ["A learned potential took the relaxation's first steps, and DFT finished it. No distortion of lower symmetry was looked for, except any that an order of spins or orbitals brings, so the crystal may be unstable against one.", "The hull is built from a list of measured and predicted phases of these elements, in the same method. Most of those were relaxed by a learned potential and then loosely by DFT, which in a few left the potential's cell as it was.", "In our tests the cohesive energies of 22 transition metals missed by 0.4 eV per atom on average, and a compound carries its elements' errors in proportion.", "The states at the Fermi level are averaged over about 0.1 eV.", "A label such as Ti1 counts that element's sites, in the structure's order.", "Our list of phases has no other structure of this formula, so none was compared."], "structure": {"cell": {"a": 2.998, "c": 12.832}, "sites": [["Ti", "2g", 0, 0, 0.3435], ["Ti", "2h", "1/3", "2/3", 0.1613], ["Ge", "1a", 0, 0, 0], ["Si", "1d", "1/3", "2/3", 0.5], ["N", "2i", "2/3", "1/3", 0.2519]], "relaxed_in": "r²SCAN", "before_relaxation": {"source": "a calculated one from the Open Quantum Materials Database", "space_group": "P-6m2", "cell": {"a": 3, "c": 12.909}, "sites": [["Ti", "2g", 0, 0, 0.3441], ["Ti", "2h", "1/3", "2/3", 0.1614], ["Ge", "1a", 0, 0, 0], ["Si", "1d", "1/3", "2/3", 0.5], ["N", "2i", "2/3", "1/3", 0.2524]]}}, "values": {"formation_energy_eV_per_atom": -1.301, "energy_above_hull_meV_per_atom": 44, "cohesive_energy_eV_per_atom": 5.91, "band_gap_eV": 0.0, "states_at_fermi_level_per_eV_per_atom": 0.41, "unenhanced_sommerfeld_coefficient_mJ_per_K2_per_mol_of_atoms": 0.97, "density_g_per_cm3": 5.32, "volume_Å3_per_atom": 12.48, "magnetic_order": "none", "dimensions_of_bonding": 3, "is_polar": false, "nearest_neighbours_Å": {"Ti–N": 2.09, "Ti–Si": 2.65, "Ti–Ge": 2.7}, "neighbours": {"Ti1": "3 N at 2.09 Å, 3 Si at 2.65 Å and 9 Ti (3 at 2.91 and 6 at 3.00 Å)", "Ti2": "3 N at 2.09 Å, 3 Ge at 2.70 Å and 9 Ti (3 at 2.91 and 6 at 3.00 Å)", "Ge": "6 Ti at 2.70 Å and 6 Ge at 3.00 Å [anticuboctahedron]", "Si": "6 Ti at 2.65 Å", "N": "6 Ti at 2.09 Å [NTi₆ octahedron]"}, "shortest_distances_of_other_pairs_Å": {"Si–Si": 3.0}, "lowest_mixture_of_other_formulas": [{"formula": "TiN", "space_group": "Fm-3m", "share_of_atoms": 0.438, "formation_energy_eV_per_atom": -1.943, "structure_is_from": "the Materials Project"}, {"formula": "Ti5Ge3N", "space_group": "P6_3/mcm", "share_of_atoms": 0.281, "formation_energy_eV_per_atom": -1.053, "structure_is_by_analogy": true}, {"formula": "TiSi", "space_group": "Pnma", "share_of_atoms": 0.25, "formation_energy_eV_per_atom": -0.796, "structure_is_from": "the Materials Project"}, {"formula": "Ge", "share_of_atoms": 0.031}], "energy_above_that_mixture_meV_per_atom": 44}, "notes_on_the_results": {"notes": ["Through its 3 N, each Ti shares edges with 3 Ti, and corners with 9 Ti (Ti–N–Ti 92 to 180°). That count leaves out Ge and Si.", "The formation energy is relative to ω-Ti (lower in r²SCAN than its usual form), diamond Ge, diamond Si and N₂ molecules.", "No lower state came from starting with parallel or opposed spins."]}, "run_times": {"relaxation_and_ground_state": ["The learned potential PET-MAD, first guess at the structure, which DFT may not use (8 atoms): 18 s on 4 vCPUs (AMD EPYC).", "r²SCAN single point, 10 runs (8 atoms): from 6 s (432 k-points, light settings) to 17 s (1,156 k-points) on 4 vCPUs (AMD EPYC), summing to 2.0 min.", "r²SCAN single point, 2 runs (16 atoms, 288 k-points, spin-polarised, light settings): 12 to 14 s each on 16 vCPUs (AMD EPYC).", "r²SCAN relaxation (8 atoms, 432 k-points, 6 steps): 17 s on 4 vCPUs (AMD EPYC).", "r²SCAN relaxation (8 atoms, 1,156 k-points, 4 steps): 10 s on 16 vCPUs (AMD EPYC).", "r²SCAN single point with band energies (8 atoms, 507 k-points, bands at 174 k-points): 18 s on 4 vCPUs (AMD EPYC).", "Together these used 21 vCPU-minutes."]}}